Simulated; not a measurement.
{"formula": "CsNa2Pb2Br7", "space_group": "I4/mmm", "property": "refractive index and optical absorption", "method": {"name": "r²SCAN with spin–orbit coupling, by independent particles, with the shift that would give HSE06's gap without the coupling, and without excitons, local fields or phonons", "program": "dft", "known_error": "In our tests it missed 15 measured gaps of compounds of Tl, Pb or Bi by 0.4 eV on average, mostly too low, and eight refractive indices were 4% too high."}, "notes": ["Each transition is smeared by 0.1 eV, which limits how well an onset is placed.", "If this is a halide perovskite, its gap with the coupling is far too narrow: in our tests by 0.5 eV with germanium, and in static cubic cells by 1.1 to 2.1 with tin and 1.5 with lead.", "The remaining notes are on the crystal's structure and ground state.", "Without spin–orbit coupling, the gap in r²SCAN+rVV10 of a halide of Tl or Pb is typically about 10% too narrow.", "With spin–orbit coupling a gap in r²SCAN+rVV10 is usually too narrow, so it needn't be nearer the real one than the gap without."], "caution": "Some of these results are doubtful; see the notes after them.", "structure": {"cell": {"a": 5.938, "c": 23.34}, "sites": [["Cs", "2a", 0, 0, 0], ["Na", "4d", 0, 0.5, 0.25], ["Pb", "4e", 0, 0, 0.3749], ["Br", "2b", 0, 0, 0.5], ["Br", "4e", 0, 0, 0.2455], ["Br", "8g", 0, 0.5, 0.1207]], "relaxed_in": "r²SCAN+rVV10", "starting_structure": "a calculated one from the Alexandria database"}, "values": {"refractive_index_at_long_wavelengths": 2.14, "electronic_permittivity": 4.58, "refractive_index_at_589_nm": 2.39, "refractive_index_at_589_nm_by_polarisation": {"across c": 2.45, "along c": 2.26}, "birefringence_at_long_wavelengths": 0.111, "birefringence_at_589_nm": 0.19, "abbe_number": null, "onset_of_direct_absorption_at_1_per_μm_eV": 1.62, "onset_above_band_gap_eV": 0.0, "onset_of_direct_absorption_at_10_per_μm_eV": 2.63, "direct_absorption_at_589_nm_per_μm": 1.2, "efficiency_of_an_ideal_solar_cell_0.5_μm_thick_by_direct_absorption_percent": 28.1}, "ground_state": {"method": "r²SCAN+rVV10", "program": "dft", "energy_above_hull_meV_per_atom": 42, "magnetic_order": "none"}, "notes_on_the_results": {"notes": ["Every transition is moved up by 0.25 eV, which without the coupling would make the least direct gap 2.60 eV, as in HSE06. The coupling narrows r²SCAN's least direct gap by 0.98 eV, to 1.36 eV, which the shift makes 1.62 eV. It narrows r²SCAN's band gap by 0.98 eV, and the same change turns the 2.60 eV in HSE06 into 1.62 eV.", "The absorption at 589 nm is rough: near that height above the edge, a sum on this k-mesh without the coupling is up to 50% off the converged absorption. The absorption that is given below without the coupling is the converged one.", "Some polarisation reaches 1 per μm at 1.62 eV, and at 1.80 eV all of them do, a spread of 0.18 eV. By axis, it is first reached at 1.62 eV across c and 1.80 eV along c.", "Up to 9 eV, the mean ε₂, smoothed by 0.1 eV, has peaks of 0.92 at 1.8 eV, 3.0 at 3.1 eV, 4.6 at 4.1 eV and 3.7 at 8.4 eV.", "Light of 589 nm lies above the direct gap, so the index there is the real part of a complex one, which we haven't tested and which can change fast with the wavelength. The mean index rises by 0.2393 from 656 to 486 nm, for an Abbe number of 5.8, which doesn't count, since the crystal absorbs at or near those wavelengths.", "Sunlight (AM1.5G) offers 24.8 mA/cm² above the band gap of 1.62 eV, of which a film 500 nm thick on a mirror, with no reflection at its front, absorbs 23.2. With only the radiative loss of a perfect absorber with that gap, a film's efficiency would be 28.1%.", "Without the coupling, by the same functional and shift, absorption would reach 1 per μm at 2.60 eV, which is at its band gap of 2.60 eV; the spread between polarisations would be 0.66 eV; the index at 589 nm would be 2.21; a film's efficiency would be 10.3%.", "The remaining notes are on the crystal's structure and ground state.", "The crystal's relaxation began in space group Imm2 with 12 atoms in the primitive cell, and ended within 0.03 Å of the higher symmetry of space group I4/mmm."]}, "run_times": {"this_property": ["r²SCAN single point, 2 runs (12 atoms): 11 s (25 k-points) and 13 s (100 k-points) on 4 vCPUs.", "r²SCAN single point with band energies (12 atoms, 25 k-points, bands at 60 k-points): 20 s on 16 vCPUs (Intel Xeon).", "r²SCAN single point with band energies, 2 runs (12 atoms, 25 k-points): 11 s (bands at 15 k-points) and 24 s (bands at 23 k-points) on 4 vCPUs.", "HSE06 single point with band energies (12 atoms, 25 k-points, bands at 2 k-points): 24 s on 16 vCPUs (Intel Xeon).", "r²SCAN+SOC single point with band energies (12 atoms, 25 k-points, with a search for the band edges over many further k-points): 58 s on 16 vCPUs (Intel Xeon).", "r²SCAN+SOC single point with independent-particle optics (12 atoms, 64 k-points, 1,728-point k-mesh for the optics, 246 bands): 16 min on 16 vCPUs (Intel Xeon).", "r²SCAN single point with independent-particle optics (12 atoms, 64 k-points, 1,728-point k-mesh for the optics, 123 bands): 1.9 min on 16 vCPUs (Intel Xeon).", "r²SCAN single point with independent-particle optics (12 atoms, 48 k-points, 24-point k-mesh for the optics, 123 bands, k·p interpolation between the k-points): 40 s on 4 vCPUs (AMD EPYC).", "Together these used 5.4 vCPU-hours."]}}